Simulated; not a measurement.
{"formula": "Ni3IrSi2", "space_group": "Pmc2_1", "property": "orbital make-up of the electronic states", "method": {"name": "r²SCAN, with Löwdin's projections of the states", "program": "our DFT code", "known_error": "In our tests on 61 crystals, our DFT code and VASP agreed within 0.05 eV on a centre and 1 point on a share nine times in ten, but another choice of orbitals often changes a share by 10 to 60% of itself, and typically moves a centre by 0.1 eV, or by 0.3 for an early metal's d and 0.7 for a metal's p."}, "notes": ["Our DFT code projects the states on free atoms' orbitals, made orthogonal by Löwdin's method, and our own script averages over energy, so counts and shares are approximate.", "A shell's centre is the mean energy of the middle 80% of its filled states, over all its element's atoms, and its marks are the means around their 10% and 90% points. Its count includes its share of the bonds, so a formally empty shell has one too.", "Energies are from the Fermi level, and states are counted down to −12 eV, or −17 for Si 3p. A shell may have gaps between its marks, so its centre is a mean and needn't be a level. Weight in a distant band can pull a mark far out, and the centre too.", "Densities of states are of both spins, and are converged to about 5%, except beside narrow peaks and in dips. Those at the Fermi level are averaged over about 0.1 eV, so beside a steep edge they take in its tail.", "The rest of the states lies in shells that aren't named, such as most elements' outer s, or in no orbital, as between the atoms. Most metals' empty p shells aren't projected on, so their neighbours' counts and shares take in part of that weight.", "These states are calculated without spin–orbit coupling, which would split Ir 5d."], "structure": {"cell": {"a": 3.64, "b": 6.907, "c": 5.519}, "sites": [["Ni", "2a", 0, 0.0705, 0], ["Ni", "2a", 0, 0.3009, 0.3968], ["Ni", "2b", 0.5, 0.1877, 0.6908], ["Ir", "2b", 0.5, 0.4262, 0.0794], ["Si", "2a", 0, 0.3742, 0.7948], ["Si", "2b", 0.5, 0.119, 0.29]], "relaxed_in": "r²SCAN", "starting_structure": "a calculated one from the Alexandria database"}, "values": {"filled_shells": {"Ni 3d": {"electrons_per_atom": 8.9, "centre_eV": -2.35, "lower_mark_eV": -4.5, "upper_mark_eV": -0.9}, "Ir 5d": {"electrons_per_atom": 8.2, "centre_eV": -3.73, "lower_mark_eV": -6.8, "upper_mark_eV": -1.0}, "Si 3p": {"electrons_per_atom": 3.0, "centre_eV": -5.11, "lower_mark_eV": -7.9, "upper_mark_eV": -2.1}}, "states_at_the_fermi_level_per_eV_per_atom": 0.27, "mean_states_per_eV_per_atom_in_ranges_from_the_fermi_level": {"−1.5 to 0 eV": 0.95, "−0.3 to 0 eV": 0.28, "0 to 0.3 eV": 0.23, "0 to 1.5 eV": 0.31}, "shares_at_the_fermi_level_percent": {"Ni 3d": 51, "Ir 5d": 23, "Si 3p": 17, "the rest": 9}, "states_at_the_fermi_level_per_eV_per_atom_of_its_element": {"Ni 3d": 0.27, "Ir 5d": 0.37, "Si 3p": 0.13}}, "ground_state": {"method": "r²SCAN", "program": "our DFT code", "energy_above_hull_meV_per_atom": 0, "magnetic_order": "none"}, "notes_on_the_results": {"notes": ["Within 1.5 eV of the Fermi level the density of states, per eV and atom and averaged over about 0.1 eV, is highest (1.68) at −1.15 eV. Within 1.5 eV of the Fermi level it is lowest (0.18) at +0.40 eV."]}, "run_times": {"this_property": ["Our DFT code, r²SCAN single point with density of states (12 atoms, 350 k-points, 2,160-point k-mesh for the density of states): 75 s on 16 vCPUs (AMD EPYC)."]}}